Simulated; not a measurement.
{"formula": "CaMg(AsO4)F", "space_group": "C2/c", "property": "point defect", "of": {"defect": "Mn on Mg's site"}, "method": {"name": "r²SCAN supercell at one k-point, searched from several starting structures in PBEsol, corrected for its size, and set against HSE06's band edges", "program": "VASP 6.6.1, with our DFT code for the band edges and the permittivity, and pydefect 0.10.1 for the correction", "known_error": "Twenty-nine levels of Ti to Cu, nearly all in tetrahedral semiconductors, were 0.2 eV from measured ones on average, but both in gaps of over 3.5 eV were 0.8 too high; formation energies were 0.5 eV off for Schottky and Frenkel pairs, nearly all in halides, and a like calculation of neutral oxygen vacancies was 0.8 eV off."}, "notes": ["Charges from +3 to −1 were calculated, in a supercell of 80 atoms whose images lie 10.0 Å apart. There, at one mean-value k-point, away from Γ, VASP relaxed 28 defect structures with PBEsol, and then, with r²SCAN, the best at each charge that the defect held. A relaxation stops, often at its first step in the second functional, once it is predicted to gain under 4 meV more in the first or 8 meV in the second, and that gain is counted. One that runs out of steps may have up to 50 meV left. The size correction (after Kumagai and Oba) uses a static permittivity of 7.9 to 15.1 by axis.", "Where Mn has a partly filled d or f shell, its levels are less sure, since r²SCAN misplaces such a shell.", "The remaining notes are on the crystal's structure and ground state.", "The gap in r²SCAN is typically 20 to 30% too narrow, by our tests."], "caution": "Some of these results are doubtful; see the notes after them.", "structure": {"cell": {"a": 6.698, "b": 8.944, "c": 7.066, "beta": 113.42}, "sites": [["Ca", "4e", 0, 0.3322, 0.25], ["Mg", "4a", 0, 0, 0], ["As", "4e", 0, 0.6787, 0.25], ["O", "8f", 0.1133, 0.2152, 0.6203], ["O", "8f", 0.179, 0.438, 0.9231], ["F", "4e", 0, 0.0818, 0.25]], "relaxed_in": "r²SCAN", "starting_structure": "a calculated one from the Materials Project"}, "values": {"host_band_gap_eV": 6.32, "stable_charges": [2, 1, 0], "transition_levels": [{"charges": "+2/+1", "above_valence_band_eV": 1.84, "below_conduction_band_eV": 4.47}, {"charges": "+1/0", "above_valence_band_eV": 3.1, "below_conduction_band_eV": 3.21}], "formation_energy_with_fermi_level_at_valence_band_top_eV": {"+2": -4.65, "+1": -2.81, "0": 0.3}, "formation_energy_with_fermi_level_in_mid_gap_eV": 0.3, "growth_for_these_energies": {"favours_the_defect": "most", "chemical_potentials_from_elements_at_0_K_eV": {"Mn": -2.58, "Mg": -4.98}, "in_equilibrium_with": ["solid CaF₂ from the Materials Project", "solid Ca₅(AsO₄)₃F from the Materials Project", "solid As₂O₃ from the Materials Project", "solid Mn₅O₈ from the Materials Project", "solid CaMnO(AsO₄) from our own calculations"]}, "unpaired_electrons": {"+2": 3, "+1": 4, "0": 5}, "capture_of_a_carrier": {"charge_before": 1, "captures": "electron", "zero_phonon_line_eV": 3.21, "relaxation_energy_eV": 1.59, "mean_phonon_energy_meV": 70, "huang_rhys_factor": 22.7, "classical_barrier_to_nonradiative_capture_eV": 0.42, "emission_peak_if_radiative_eV": 1.63, "emission_width_at_300_K_eV": 0.84}}, "ground_state": {"method": "r²SCAN", "program": "our DFT code", "energy_above_hull_meV_per_atom": 0, "magnetic_order": "none"}, "notes_on_the_results": {"notes": ["Aligned by the mean electrostatic potential, HSE06's valence-band top lies 0.83 eV below r²SCAN's, and its conduction-band bottom 0.39 eV above r²SCAN's, whose gap is 5.10 eV with the supercell's settings. Unless it is said below, a deep level stays put while those edges move, so its depth changes by that edge's shift.", "At a charge of +2, with three unpaired electrons and 95% of the atoms' spin on one Mn, it has 2 F at 1.84 Å and 4 O at 1.89 to 1.92 Å, where Mg had 2 F at 1.91 Å and 4 O at 2.07 to 2.12 Å. At a charge of +1, with four unpaired electrons and 95% of the atoms' spin on one Mn, it has 4 O at 1.91 to 2.04 Å and 2 F at 1.98 Å, where Mg had 2 F at 1.91 Å and 4 O at 2.07 to 2.12 Å. At a charge of 0, with five unpaired electrons and 95% of the atoms' spin on one Mn, it has 2 F at 2.01 Å and 4 O at 2.13 to 2.18 Å, where Mg had 2 F at 1.91 Å and 4 O at 2.07 to 2.12 Å.", "At a charge of +1 the defect can capture an electron from the conduction-band bottom, which frees 3.21 eV. The atoms then move, by 3.4 amu^½ Å in mass-weighted distance, and give 1.59 eV to phonons, so the emission peaks at 1.63 eV. Of that relaxation, 0.49 eV is the correction for the cell's size, mostly for the ions' polarisation beyond it. The motion and its forces are only those within the cell. By the forces that set off that motion, the phonons' mean energy is 70 meV, and so the Huang–Rhys factor is 23. That makes the band 0.78 eV wide at half its height in the cold, and 0.84 eV at 300 K. The two states' parabolas cross 0.42 eV up, which is the classical barrier to capture without light. Any error in HSE06's gap passes into these energies. Stiff modes rule the phonons' mean energy, so the Huang–Rhys factor is a lower bound. This isn't the light of a transition within Mn's own d or f shells, which wasn't calculated. The electron is taken from its band's edge, though by this method it first traps itself in this crystal, by 0.97 eV, which would lower the zero-phonon line by as much. In our tests in GaN, this method's emission peaks were 0.15 to 0.9 eV too low.", "With the Fermi level at the valence-band top, the formation energy is −2.44 eV at a charge of +3. By these runs that charge is never stable, and in a larger cell the defect may not keep it.", "F₂ and O₂ are taken as no richer than at 1000 K and 1 bar, and all else is at 0 K. With the Fermi level less than 2.81 eV above the valence-band top its energy is below zero, so it would form until it had pushed the Fermi level back.", "Only the nearest neighbours are listed, so longer bonds may be left out. HSE06 often makes so wide a gap too narrow, by a few tenths of an eV or, in the widest, by over 2 eV, so levels may lie further from one edge or both than is given, and one just inside the true gap may be missed. The edges' error also passes into the formation energies of charged states, and of those with a shallow or localised carrier.", "The remaining notes are on the crystal's structure and ground state.", "The crystal's relaxation began in space group Cc with 16 atoms in the primitive cell, and ended within 0.03 Å of the higher symmetry of space group C2/c."]}, "run_times": {"this_property": ["Our DFT code, r²SCAN single point (16 atoms, 48 k-points): 9 s on 4 vCPUs (AMD EPYC).", "Our DFT code, HSE06 single point (16 atoms, 30 k-points): 26 s on 16 vCPUs (AMD EPYC).", "Our DFT code, r²SCAN single point with band energies (16 atoms, 120 k-points, bands at 4 k-points): 17 s on 4 vCPUs (AMD EPYC).", "Our DFT code, r²SCAN DFPT Γ-point phonons, permittivity and Born charges with their ground state (16 atoms, 48 k-points, further k-points of its own for the field's response): 34 s on 16 vCPUs (AMD EPYC).", "pydefect, finite-size charge corrections, 31 runs: 2 to 3 s each on 4 vCPUs (AMD EPYC), summing to 74 s.", "Its runs, timed or not, include those on the perfect crystal, and any on an element, but not those behind its hull of competing phases."]}}